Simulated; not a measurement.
{"formula": "Co12P7", "space_group": "P-6", "property": "magnetic ground state among collinear orders", "method": {"name": "r²SCAN", "program": "dft", "known_error": "On metals of V to Ni other than oxides and halides in our tests, it told rightly whether a magnet has a net moment or is an antiferromagnet in 82 of 96, made strong magnets' net moments 14% too large on average, and gave moments to 13 of 22 that have no magnetic order. Its competing phases and elements may have used one too. Put on one zero, their energies agreed within 0.13 meV per atom in nine of ten, but about one magnetic run in fifty ended in another state."}, "notes": ["The moments are spins alone, and a site's is that within a sphere whose radius is about 0.4 of its atom's shortest bond.", "A label such as Co3 counts that element's sites, in the structure's order.", "r²SCAN puts the magnetic metals Cr, Fe and Co too low in energy beside many of their compounds, so one that has been made can seem unstable, most of all where that element is among its competing phases.", "r²SCAN can give a metal moments that are too large, or that the real one lacks, and can choose the wrong order."], "caution": "Some of these results are doubtful; see the notes after them.", "structure": {"cell": {"a": 8.349, "c": 3.326}, "sites": [["Co", "3j", 0.0097, 0.265, 0], ["Co", "3j", 0.1332, 0.6314, 0], ["Co", "3k", 0.192, 0.1928, 0.5], ["Co", "3k", 0.5276, 0.1351, 0.5], ["P", "1a", 0, 0, 0], ["P", "3j", 0.4421, 0.2806, 0], ["P", "3k", 0.1579, 0.4477, 0.5]], "relaxed_in": "r²SCAN", "starting_structure": "a calculated one from the Open Quantum Materials Database"}, "values": {"magnetic_order": "antiferromagnetic", "kind_of_order_is_decided_in_this_method": true, "net_moment_μB_per_formula_unit": 0.0, "site_moments_μB": {"Co3": [1.11, -1.11], "Co4": [0.48, -0.48]}, "list_of_orders": [{"order": "the ground state's order (spins opposed in all of the Co3–Co4 pairs at 3.05 Å and all of the Co3–Co3 pairs at 3.33 Å)", "energy_meV_per_magnetic_atom": -10.1}, {"order": "spins opposed in all of the Co3–Co4 pairs at 3.05 Å and none of the Co3–Co3 pairs at 3.33 Å", "energy_meV_per_magnetic_atom": -2.1}, {"order": "parallel spins", "energy_meV_per_magnetic_atom": 0}]}, "ground_state": {"method": "r²SCAN", "program": "dft", "energy_above_hull_meV_per_atom": 71}, "notes_on_the_results": {"notes": ["By their coarse meshes of k-points, the list's energies can be several meV off.", "Spins are parallel out to 2.78 Å, and opposed in all of the Co3–Co3 pairs at 3.33 Å and in all at 4.34 Å. That leaves out the Co atoms with smaller moments. The spins form alternating (001) layers, 3.3 Å apart.", "This is the lowest state found from 18 collinear starts. The list's distances and energies, per magnetic atom, are from rougher runs with fewer k-points, on the structure relaxed from parallel spins. With the two compared states relaxed and with the full k-points, this state lies 11.0 meV per magnetic atom below parallel spins. The list leaves out further states, from +0.6 up. The atoms that count as magnetic here are 1/4 of the Co."]}}